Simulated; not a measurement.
{"formula": "Ba2SrTi3O9", "space_group": "Cmm2", "property": "Seebeck coefficient against doping and temperature", "of": {"carriers": "holes"}, "method": {"name": "Boltzmann equation at a constant relaxation time, on HSE06's bands with spin–orbit coupling, as our own script fitted them to its levels and r²SCAN's", "program": "The DFT code and BoltzTraP2 26.3.1", "known_error": "In our only tests with gaps over 1 eV in r²SCAN, on three oxides and TiCoSb, whose gaps reach 2.2 eV, it fell short of all 14 measured coefficients, typically by a third. Our checks add no k-points between the lines that a note describes, so a value can occasionally be off by several times what they show, above all where many bands cross near an edge, as in a supercell."}, "notes": ["Each mass is that of one parabolic band with as many holes and the same conductivity or Seebeck coefficient.", "While one sign of carrier conducts, the coefficient depends on how the relaxation time changes with energy, and not on its length. The second set of values has scattering in proportion to the density of states, which in doped crystals missed measurements by more, nearly always falling short, and sometimes had the wrong sign.", "Doping only moves the Fermi level in the static crystal's bands, which is crude at 10²¹ per cm³. Phonon drag and polarons are left out, and whether the crystal can be so doped or so heated isn't calculated.", "The remaining notes are on the crystal's structure and ground state.", "The gap in r²SCAN is typically 20 to 30% too narrow, by our tests."], "caution": "Some of these results are doubtful; see the notes after them.", "values": {"net_doping_per_cm3": [1e+18, 1e+19, 1e+20, 1e+21], "seebeck_coefficient_microvolt_per_K": {"300 K": [629, 431, 239, 74], "600 K": [715, 516, 320, 139], "900 K": [771, 573, 376, 191]}, "seebeck_coefficient_with_scattering_by_density_of_states_microvolt_per_K": {"300 K": [575, 379, 195, 60], "600 K": [670, 472, 277, 94], "900 K": [716, 517, 320, 129]}, "seebeck_coefficient_by_axis_microvolt_per_K": {"a": {"300 K": [631, 433, 241, 73], "600 K": [711, 513, 316, 131], "900 K": [761, 562, 365, 177]}, "b": {"300 K": [629, 431, 239, 73], "600 K": [709, 510, 314, 128], "900 K": [756, 558, 360, 171]}, "c": {"300 K": [null, null, null, null], "600 K": [973, 775, 586, 394], "900 K": [985, 787, 586, 366]}}, "conductivity_over_relaxation_time_1e18_per_ohm_m_s": {"300 K": [0.019, 0.19, 1.9, 17], "600 K": [0.017, 0.17, 1.7, 16], "900 K": [0.016, 0.16, 1.6, 15]}, "conductivity_over_relaxation_time_by_axis_1e18_per_ohm_m_s": {"a": {"300 K": [0.029, 0.29, 2.8, 25], "600 K": [0.026, 0.26, 2.5, 23], "900 K": [0.022, 0.22, 2.2, 20]}, "b": {"300 K": [0.029, 0.29, 2.8, 25], "600 K": [0.025, 0.25, 2.5, 23], "900 K": [0.022, 0.22, 2.2, 20]}, "c": {"300 K": [null, null, null, null], "600 K": [0.00092, 0.0093, 0.096, 1.7], "900 K": [0.0027, 0.027, 0.28, 3.8]}}, "fermi_level_below_the_valence_band_top_eV": {"300 K": [-0.12, -0.06, 0.0, 0.12], "600 K": [-0.3, -0.18, -0.06, 0.1], "900 K": [-0.51, -0.33, -0.15, 0.06]}, "conductivity_mass_in_electron_masses": {"300 K": [1.5, 1.5, 1.5, 1.7], "600 K": [1.6, 1.6, 1.6, 1.8], "900 K": [1.8, 1.8, 1.8, 1.9]}, "seebeck_mass_in_electron_masses": {"300 K": [2.9, 2.9, 2.9, 2.5], "600 K": [2.8, 2.8, 2.8, 2.8], "900 K": [2.9, 2.9, 2.9, 3.0]}, "highest_power_factor_over_relaxation_time_1e10_W_per_m_K2_s": {"300 K": 13, "600 K": 31, "900 K": 53}, "doping_at_that_power_factor_per_cm3": {"300 K": 3e+20, "600 K": 1e+21, "900 K": 1e+21}, "seebeck_coefficient_at_that_power_factor_microvolt_per_K": {"300 K": 154, "600 K": 142, "900 K": 191}, "gap_of_these_bands_eV": 3.32}, "structure": {"cell": {"a": 5.593, "b": 16.755, "c": 4.038}, "sites": [["Ba", "4e", 0, 0.333, 0], ["Sr", "2a", 0, 0, 0.0118], ["Ti", "2b", 0, 0.5, 0.5161], ["Ti", "4e", 0, 0.1647, 0.5159], ["O", "2b", 0, 0.5, 0.971], ["O", "4c", 0.25, 0.25, 0.4844], ["O", "4e", 0, 0.1629, 0.9717], ["O", "8f", 0.2469, 0.0817, 0.4788]], "relaxed_in": "r²SCAN", "starting_structure": "a calculated one from the Materials Project"}, "ground_state": {"method": "r²SCAN", "program": "dft", "energy_above_hull_meV_per_atom": 6, "magnetic_order": "none"}, "notes_on_the_results": {"notes": ["The bands are r²SCAN's, corrected by a fit to HSE06's own levels at 40 k-points. Near the edges the fit misses a point that is left out of it by about 2 meV, on average.", "The bands have a gap of 3.32 eV, against a gap of 2.24 eV in r²SCAN with spin–orbit coupling.", "Within 0.3 eV of their top, the valence bands have maxima at the zone-boundary point k = (0, 1, 0.5) (one valley), at the zone-boundary point k = (0, 1, 0.5) (one valley, shared by 2 bands, 0.21 eV lower) and at a point near k = (0.33, 0, 0.5) (2 valleys, 0.22 eV lower). Here k is in the reciprocal axes of the conventional cell. Valleys with a barrier of under 15 meV between them count as one. Where two bands cross, the interpolation can make the crossing look like a valley.", "The sums count the calculated bands' states within 1.2 eV of the band edges, with BoltzTraP2's limit on the Fermi function's argument (fd._FD_XMAX) set to 60. For the second set, our script finds the mean squared velocity at each energy in bins of 0.005 meV, on up to eight randomly shifted k-meshes.", "BoltzTraP2 interpolated the bands from 682 k-points that symmetry leaves distinct, and misses further points near the edges by about 1 meV. The crystal's lattice planes lie up to 8.4 Å apart, so each k-point near a band edge was put on a line of 16 across the zone, at right angles to those planes. As a check, the sums were repeated with lines of half as many, and with a Fourier series that is smoother from one line to the next, each time with other random shifts. That changes the given tables of Seebeck coefficients and conductivities by 2% or less, with a coefficient's size taken as at least 86 μV/K and at most 500. The values along an axis are null wherever it conducts under 2% as well as the best, since the fit's errors of a few meV can exceed the bands' own dispersion along it.", "The values without an axis are for grains of all orientations side by side. It can conduct under 5% as well along c as it does at best, so the coefficient there is of little use.", "The highest power factor is sought among the dopings of 10¹⁷ to 10²¹ per cm³ that give the coefficient the carriers' own sign, and leave the Fermi level within 0.5 eV of the gap. At 900 K it is still rising at one of those limits."]}, "run_times": {"this_property": ["r²SCAN+SOC single point with band energies, 5 runs (15 atoms, 48 k-points): from 12 s (bands at 8 k-points) to 40 s (bands at 89 k-points) on 16 vCPUs (AMD EPYC), summing to 2.4 min.", "Gaussian-process model of a hybrid's correction to the bands, 3 runs: 2 to 3 s each on 4 vCPUs (AMD EPYC), summing to 7 s.", "HSE06+SOC single point with band energies, 2 runs (15 atoms, 18 k-points, light settings): 1.9 min (bands at 14 k-points) and 2.5 min (bands at 18 k-points) on 16 vCPUs (AMD EPYC).", "r²SCAN+SOC single point with band energies, 4 runs (15 atoms, 48 k-points, bands at 112 k-points): 83 s to 1.7 min each on 16 vCPUs (Intel Xeon), summing to 6.2 min.", "BoltzTraP2, band interpolation and Boltzmann transport, 3 runs (15 atoms, 30 bands): from 33 s to 41 s (both of those: 682 irreducible k-points) on 4 vCPUs (Intel Xeon), summing to 1.8 min.", "BoltzTraP2, band interpolation and search for valleys (15 atoms, 30 bands, 240 irreducible k-points): 4 s on 4 vCPUs (Intel Xeon).", "Together these used 3.6 vCPU-hours."]}}